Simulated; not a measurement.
{"formula": "La3Te4", "space_group": "I-43d", "property": "sound speeds, the Debye temperature, and rough estimates of the thermal conductivity", "method": {"name": "Christoffel's equation for sound, starting from the crystal as relaxed in BEEF-vdW", "program": "VASP 6.6.1", "run_in": "BEEF-vdW", "by_quantity": ["Debye temperature, longitudinal speed of sound, transverse speed of sound: BEEF-vdW, from the elastic constants"], "in_general": "The elastic constants, from strained cells in the ground state's own method, give the speeds and the Debye temperature. Cahill's model gives the conductivity of a glass, and Slack's formula a rough one for the crystal, with no scattering calculated and the anharmonicity guessed from Poisson's ratio. In our test on 51 measured crystals, with r²SCAN's elastic constants, Slack's was typically off by a factor of 2.6, either way. The ground state's own program gives the stresses. Our own scripts fit the elastic constants to them, and apply the published formulas."}, "caution": "Some of these results are doubtful; see the notes after them.", "values": {"longitudinal_sound_speed_of_a_polycrystal_in_km/s": 3.39, "shear_sound_speed_of_a_polycrystal_in_km/s": 1.81, "Debye_mean_of_the_sound_speeds_in_km/s": 2.02, "highest_sound_speed_in_any_direction_in_km/s": 3.54, "lowest_sound_speed_in_any_direction_in_km/s": 1.69, "acoustic_impedance_of_a_polycrystal_in_MRayl": 22.4, "Debye_temperature_from_the_elastic_constants_in_K": 187, "least_lattice_thermal_conductivity_at_300_K_by_Cahill's_model_in_W/(m_K)": 0.37, "lattice_thermal_conductivity_at_300_K_by_Slack's_formula_in_W/(m_K)": null}, "structure": {"cell": {"a": 9.762}, "sites": [["La", "12a", 0.375, 0, 0.25], ["Te", "16c", 0.0749, 0.0749, 0.0749]], "relaxed_in": "BEEF-vdW", "starting_structure": "a measured one from the Crystallography Open Database"}, "notes_on_the_results": {"notes": ["Sound, from the elastic constants by VASP's BEEF-vdW: in a polycrystal 3.39 km/s lengthwise and 1.81 in shear, from a bulk modulus of 47.0 GPa, a shear modulus of 21.7 GPa and a density of 6.62 g/cm³. Its acoustic impedance is 22.4 MRayl.", "The three waves' speeds in km/s are 3.54, 1.69 and 1.69 along a. Over all directions they range from 1.69 to 3.54.", "Debye temperature: 187 K, from a mean speed of 2.02 km/s, which is over the single crystal's directions and weights the slowest waves most.", "Cahill's model gives 0.37 W/(m K) at 300 K for the conductivity that its lattice would have as a glass, which is roughly the least that it could have.", "In BEEF-vdW it is a metal, whose electrons carry and scatter heat, so Slack's estimate is left out.", "A strain moves atoms by up to 0.07 Å, so a constant may depend on the strain's size."]}, "run_times": {"this_calculation": ["The learned potential PET-OMat, finite-difference Hessian to precondition DFT's relaxation, 3 runs (14 atoms): 9 to 10 s each on 4 vCPUs (Intel Xeon), summing to 28 s.", "VASP, BEEF-vdW relaxation in a fixed cell for the elastic constants, 3 runs (14 atoms, 7×7×7 k-mesh): from 3.9 min (2 steps) to 48 min (5 steps) on 16 vCPUs, summing to 90 min.", "VASP, BEEF-vdW single point for the elastic constants (14 atoms, 7×7×7 k-mesh): 1.9 min on 16 vCPUs (Intel Xeon).", "Together these used 25 vCPU-hours."]}}